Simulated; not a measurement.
{"formula": "Y2ScZrBi4", "space_group": "P2/m", "property": "relaxed structure and formation energy", "method": {"name": "r²SCAN+rVV10", "program": "dft"}, "notes": ["A learned potential took the relaxation's first steps, and DFT finished it. No distortion of lower symmetry was looked for, except any that an order of spins or orbitals brings, so the crystal may be unstable against one.", "The hull is built from a list of measured and predicted phases of these elements, in the same method. Most of those were relaxed by a learned potential and then loosely by DFT, which in a few left the potential's cell as it was.", "In our tests the cohesive energies of 22 transition metals missed by 0.4 eV per atom on average, and a compound carries its elements' errors in proportion.", "Without spin–orbit coupling, which lowers free atoms of Tl, Pb, Bi and Po, the cohesive energy is too high.", "The states at the Fermi level are averaged over about 0.1 eV.", "A label such as Y1 counts that element's sites, in the structure's order.", "Our list of phases has no other structure of this formula, so none was compared."], "values": {"formation_energy_eV_per_atom": -0.865, "energy_above_hull_meV_per_atom": 49, "cohesive_energy_eV_per_atom": 4.5, "band_gap_eV": 0.0, "states_at_fermi_level_per_eV_per_atom": 0.34, "unenhanced_sommerfeld_coefficient_mJ_per_K2_per_mol_of_atoms": 0.81, "density_g_per_cm3": 8.32, "volume_Å3_per_atom": 28.69, "magnetic_order": "none", "formation_energy_with_spin_orbit_eV_per_atom": -0.843, "band_gap_with_spin_orbit_eV": 0.0, "states_at_fermi_level_with_spin_orbit_per_eV_per_atom": 0.41, "dimensions_of_bonding": 3, "is_polar": false, "nearest_neighbours_Å": {"Sc–Bi": 3.0, "Zr–Bi": 3.01, "Y–Bi": 3.11}, "neighbours": {"Y1": "6 Bi (4 at 3.11 and 2 at 3.12 Å) [octahedron]", "Y2": "6 Bi at 3.12 Å [octahedron]", "Sc": "6 Bi at 3.00 Å [octahedron]", "Zr": "6 Bi at 3.01 Å [octahedron]", "Bi1": "2 Sc at 3.00 Å, 1 Zr at 3.01 Å and 3 Y at 3.12 Å", "Bi2": "1 Sc at 3.00 Å, 2 Zr at 3.01 Å and 3 Y (2 at 3.11 and 1 at 3.12 Å)"}, "lowest_mixture_of_other_formulas": [{"formula": "YBi", "space_group": "Fm-3m", "share_of_atoms": 0.5, "formation_energy_eV_per_atom": -1.141, "structure_is_from": "the Materials Project"}, {"formula": "ZrBi", "space_group": "Cmcm", "share_of_atoms": 0.25, "formation_energy_eV_per_atom": -0.51, "structure_is_from": "the Materials Project"}, {"formula": "ScBi", "space_group": "P6_3/mmc", "share_of_atoms": 0.25, "formation_energy_eV_per_atom": -0.864, "structure_is_from": "our own calculations"}], "energy_above_that_mixture_meV_per_atom": 49}, "structure": {"cell": {"a": 7.5, "b": 4.317, "c": 7.514, "beta": 109.4}, "sites": [["Y", "1a", 0, 0, 0], ["Y", "1e", 0.5, 0.5, 0], ["Sc", "1f", 0, 0.5, 0.5], ["Zr", "1g", 0.5, 0, 0.5], ["Bi", "2m", 0.2444, 0, 0.7355], ["Bi", "2n", 0.2537, 0.5, 0.2635]], "relaxed_in": "r²SCAN+rVV10", "before_relaxation": {"source": "a calculated one from the Alexandria database", "space_group": "P2/m", "cell": {"a": 7.551, "b": 4.358, "c": 7.566, "beta": 109.31}, "sites": [["Y", "1a", 0, 0, 0], ["Y", "1e", 0.5, 0.5, 0], ["Sc", "1f", 0, 0.5, 0.5], ["Zr", "1g", 0.5, 0, 0.5], ["Bi", "2m", 0.2443, 0, 0.7352], ["Bi", "2n", 0.2534, 0.5, 0.2637]]}}, "notes_on_the_results": {"notes": ["The values with spin–orbit coupling rest on a further run, with no atom moved. All the others leave it out. In our tests on four compounds of Pb, formation energies lay 0.12 eV per atom below measured enthalpies on average without the coupling, and 0.03 below with it. The coupling's change in the states at the Fermi level is only rough, above all near a band's edge, since its tetrahedra aren't corrected for the bands' curvature.", "The formation energy is relative to hcp Y (ferromagnetic in r²SCAN+rVV10, unlike the real metal; the moments lower that metal by about 40 meV per Y atom), hcp Sc (ferromagnetic in r²SCAN+rVV10, unlike the real metal; the moments lower that metal by about 40 meV per Sc atom), ω-Zr (lower in r²SCAN+rVV10 than its usual form) and rhombohedral Bi.", "No lower state came from starting with parallel or opposed spins."], "on_the_method": {"known_error": "On compounds with a large volume per atom in our tests, it missed measured formation enthalpies by 0.06 eV per atom and volumes by 1.7% on average. Its competing phases and elements may have used any of our builds. Put on one zero, their energies agreed within 0.13 meV per atom in nine of ten, but about one magnetic run in fifty ended in another state."}}, "run_times": {"relaxation_and_ground_state": ["The learned potential PET-MAD, first guess at the structure, which DFT may not use (8 atoms): 10 s on 4 vCPUs (AMD EPYC).", "r²SCAN+rVV10 single point, 2 runs (8 atoms): 11 s (128 k-points, light settings) and 19 s (48 k-points, spin-polarised) on 4 vCPUs (AMD EPYC).", "r²SCAN+rVV10 single point, 8 runs: from 6 s (8 atoms, 128 k-points, spin-polarised, light settings) to 18 s (16 atoms, 64 k-points, spin-polarised, light settings) on 16 vCPUs (AMD EPYC), summing to 1.7 min.", "r²SCAN+rVV10 relaxation (8 atoms, 168 k-points, 5 steps): 13 s on 16 vCPUs (AMD EPYC).", "r²SCAN+rVV10 single point with band energies (8 atoms, 224 k-points, bands at 311 k-points): 14 s on 16 vCPUs (AMD EPYC).", "r²SCAN+rVV10 single point with density of states (8 atoms, 80 k-points, 640-point k-mesh for the density of states): 12 s on 16 vCPUs (AMD EPYC).", "r²SCAN+rVV10+SOC single point with density of states (8 atoms, 80 k-points, 640-point k-mesh for the density of states): 24 s on 16 vCPUs (AMD EPYC).", "Together these used 46 vCPU-minutes."]}}